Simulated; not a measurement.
{"formula": "BiNiAtO6", "space_group": "P-31c", "property": "effective masses", "method": {"name": "r²SCAN+U without spin–orbit coupling or phonons, as the bare bands' conductivity masses, averaged over each edge's carriers at 300 K", "program": "The DFT code and BoltzTraP2 26.3.1", "known_error": "We have no test on magnets, whose masses depend strongly on the functional and the U."}, "notes": ["A carrier's mass is the harmonic mean over directions.", "The distance to the next band is the least at one k-point, among the states within 0.1 eV of the edge.", "The masses are averaged over magnetic domains.", "Spin–orbit coupling on its heavy atoms can change the masses markedly.", "The moments are held in their order, which a real crystal may have lost at 300 K. Another order, even of nearly the same energy, can halve or double a heavy mass.", "These masses can depend strongly on the U, and with the same U two codes differed by a quarter in one of our tests. Real carriers in such a crystal may hop as small polarons, which are left out.", "The remaining notes are on the crystal's structure and ground state.", "Nearly all the compounds of At from which the hull is built are copies of like elements' compounds, so a missing competing phase is likelier than usual.", "Spin–orbit coupling, left out unless a result names it, is strong in At. In our r²SCAN tests it raised four astatides' formation energies by 0.2 eV per At atom, lowered KAtF₄'s by as much, and narrowed the astatides' gaps by up to 0.9 eV.", "In our tests on oxides of divalent Mn or Ni, the gap in r²SCAN with a U was mostly too narrow, by up to 1.8 eV.", "r²SCAN+U can choose the wrong magnetic order, or give one to a crystal that really has none."], "caution": "Some of these results are doubtful; see the notes after them.", "structure": {"cell": {"a": 5.309, "c": 9.983}, "sites": [["Bi", "2b", 0, 0, 0], ["Ni", "2c", "1/3", "2/3", 0.25], ["At", "2d", "2/3", "1/3", 0.25], ["O", "12i", 0.0062, 0.3645, 0.6384]], "relaxed_in": "r²SCAN+U (U = 2.4 eV on Ni)", "starting_structure": "a guess, made by putting other elements into another crystal's structure, with its cell estimated from like compounds, by learned potentials and a fit to DFT's volumes"}, "values": {"electron_mass_mₑ": 1.2, "electron_density_of_states_mass_mₑ": 2.2, "effective_density_of_conduction_states_at_300_K_per_cm3": 8.4e+19, "distance_to_the_next_conduction_band_of_its_spin_eV": 0.0, "hole_mass_mₑ": 0.82, "hole_masses_by_direction_mₑ": {"in the ab plane": 0.81, "along c": 0.83}, "hole_density_of_states_mass_mₑ": 1.2, "effective_density_of_valence_states_at_300_K_per_cm3": 3.3e+19, "distance_to_the_next_valence_band_of_its_spin_eV": 0.34}, "ground_state": {"method": "r²SCAN+U", "program": "dft", "energy_above_hull_meV_per_atom": 83, "magnetic_order": "antiferromagnetic"}, "notes_on_the_results": {"notes": ["The gap of these bands, 0.54 eV, is well under HSE06's, 1.19, but HSE06 can overstate the gaps of such compounds, so either may be the nearer.", "The real crystal may be a metal, without these band edges.", "The magnetic cell is twice as large as the crystal's primitive cell. That folds the bands, so the next band can be the same one, brought from another wavevector.", "The remaining notes are on the crystal's structure and ground state.", "The ground state's band edges weren't searched for again with spin–orbit coupling, so its gap with that may be too wide."]}, "run_times": {"this_property": ["r²SCAN+U single point with band energies, 9 runs (36 atoms, 96 k-points, spin-polarised): from 72 s (bands at 2 k-points) to 7.6 min (bands at 262 k-points) on 16 vCPUs (Intel Xeon), summing to 37 min.", "BoltzTraP2, band interpolation and Boltzmann transport (36 atoms, 12 bands, 589 irreducible k-points): 12 s on 4 vCPUs (AMD EPYC).", "Together these used 9.8 vCPU-hours."]}}